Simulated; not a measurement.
{"formula": "K2C2", "space_group": "I4_1/acd", "property": "elastic stiffness", "method": {"name": "r²SCAN, from the stresses under strains of about 1% with the atoms relaxed, at 0 K", "program": "dft", "known_error": "In our tests of r²SCAN on semiconductors and insulators without moments, the bulk modulus was typically 6% from the measured one (167 crystals), and the shear modulus 4%, mostly too high (57)."}, "notes": ["The constants are the independent ones, in Voigt's notation, with x along a and y in the plane of a and b.", "The first three moduli are a polycrystal's, as Hill's means of Reuss's and Voigt's bounds, and they give the sound speeds and the Debye temperature. The hydrostatic bulk modulus is a single crystal's, in the limit of zero pressure. The minimum conductivity is Cahill's estimate of what vibrations alone would carry in the same solid fully disordered, at high temperature, and isn't the crystal's.", "An elastically stable crystal can still have unstable vibrations.", "The remaining notes are on the crystal's structure and ground state.", "The gap in r²SCAN is typically 20 to 30% too narrow, by our tests."], "values": {"bulk_modulus_GPa": 20.6, "shear_modulus_GPa": 8.6, "young_modulus_GPa": 22.6, "poisson_ratio": 0.32, "elastically_stable": true, "elastic_constants_GPa": {"C11": 31.8, "C12": 16.0, "C13": 13.5, "C33": 36.4, "C44": 7.0, "C66": 10.9}, "density_g_per_cm3": 1.61, "hydrostatic_bulk_modulus_GPa": 20.6, "bulk_modulus_bounds_GPa": [20.6, 20.6], "shear_modulus_bounds_GPa": [8.4, 8.8], "universal_anisotropy_index": 0.22, "bulk_over_shear_modulus": 2.4, "young_moduli_along_x_y_z_GPa": [22.3, 22.3, 28.8], "linear_compressibilities_along_x_y_z_per_TPa": [16.6, 16.6, 15.1], "longitudinal_sound_speed_km_per_s": 4.46, "transverse_sound_speed_km_per_s": 2.31, "mean_sound_speed_km_per_s": 2.58, "debye_temperature_K": 259, "minimum_lattice_thermal_conductivity_W_per_m_K": 0.57}, "measured": ["Measured: density 1.62 g/cm³ (X-ray)."], "structure": {"origin_choice": 2, "cell": {"a": 7.609, "c": 14.548}, "sites": [["K", "16e", 0.1914, 0, 0.25], ["C", "16f", 0.0584, 0.3084, 0.125]], "relaxed_in": "r²SCAN", "starting_structure": "a calculated one from the Materials Project"}, "ground_state": {"method": "r²SCAN", "program": "dft", "energy_above_hull_meV_per_atom": 164, "magnetic_order": "none"}, "run_times": {"this_property": ["r²SCAN relaxation in a fixed cell for the elastic constants, 4 runs (16 atoms, 75 k-points, 4 steps): 10 to 16 s each on 16 vCPUs, summing to 51 s."]}}